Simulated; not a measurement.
{"formula": "LaIn", "space_group": "P4/mmm", "property": "orbital make-up of the electronic states", "method": {"name": "r²SCAN, with Löwdin's projections of the states", "program": "our DFT code", "known_error": "In our tests on 61 crystals, our DFT code and VASP agreed within 0.05 eV on a centre and 1 point on a share nine times in ten, but another choice of orbitals often changes a share by 10 to 60% of itself, and typically moves a centre by 0.1 eV, or by 0.3 for an early metal's d and 0.7 for a metal's p."}, "notes": ["Our DFT code projects the states on free atoms' orbitals, made orthogonal by Löwdin's method, and our own script averages over energy, so counts and shares are approximate.", "A shell's centre is the mean energy of the middle 80% of its filled states, over all its element's atoms, and its marks are the means around their 10% and 90% points. Its count includes its share of the bonds, so a formally empty shell has one too.", "Energies are from the Fermi level, and states are counted down to −12 eV, or −17 for La 5d, In 5s and In 5p. A shell may have gaps between its marks, so its centre is a mean and needn't be a level. Weight in a distant band can pull a mark far out, and the centre too.", "Densities of states are of both spins, and are converged to about 5%, except beside narrow peaks and in dips. Those at the Fermi level are averaged over about 0.1 eV, so beside a steep edge they take in its tail.", "The rest of the states lies in shells that aren't named, such as most elements' outer s, or in no orbital, as between the atoms. Most metals' empty p shells aren't projected on, so their neighbours' counts and shares take in part of that weight.", "The d shell of La is wide enough to take in part of the neighbours' states, so its weight in the filled states and at the Fermi level can be too high.", "The f shell of La is empty in the free atom, so its count is mixed in from other states, and its weight in the filled states and at the Fermi level depends much on the projection.", "These states are calculated without spin–orbit coupling, which would split In 5p."], "caution": "The crystal's structure or ground state is in some doubt; see the notes after the results.", "structure": {"cell": {"a": 3.688, "c": 4.506}, "sites": [["La", "1a", 0, 0, 0], ["In", "1d", 0.5, 0.5, 0.5]], "relaxed_in": "r²SCAN", "starting_structure": "a calculated one from the Alexandria database"}, "values": {"filled_shells": {"La 5d": {"electrons_per_atom": 2.2, "centre_eV": -1.64, "lower_mark_eV": -5.2, "upper_mark_eV": -0.2}, "La 4f": {"electrons_per_atom": 0.1, "centre_eV": -0.95, "lower_mark_eV": -3.2, "upper_mark_eV": -0.2}, "In 5s": {"electrons_per_atom": 1.2, "centre_eV": -5.27, "lower_mark_eV": -6.3, "upper_mark_eV": -3.3}, "In 5p": {"electrons_per_atom": 2.0, "centre_eV": -1.41, "lower_mark_eV": -3.8, "upper_mark_eV": -0.4}}, "states_at_the_fermi_level_per_eV_per_atom": 0.61, "mean_states_per_eV_per_atom_in_ranges_from_the_fermi_level": {"−1.5 to 0 eV": 0.85, "−0.3 to 0 eV": 0.81, "0 to 0.3 eV": 0.57, "0 to 1.5 eV": 0.9}, "shares_at_the_fermi_level_percent": {"La 5d": 66, "In 5p": 23, "La 4f": 6, "In 5s": 3, "the rest": 3}, "states_at_the_fermi_level_per_eV_per_atom_of_its_element": {"La 5d": 0.8, "La 4f": 0.07, "In 5s": 0.036, "In 5p": 0.27}}, "ground_state": {"method": "r²SCAN", "program": "our DFT code", "energy_above_hull_meV_per_atom": 21, "magnetic_order": "none"}, "notes_on_the_results": {"notes": ["Within 1.5 eV of the Fermi level the density of states, per eV and atom and averaged over about 0.1 eV, is highest (1.68) at the upper end of that range. Within 1.5 eV of the Fermi level it is lowest (0.53) at +0.10 eV.", "The remaining notes are on the crystal's structure and ground state.", "The crystal lies 21 meV per atom above another structure of this formula, one from our own calculations in space group I4/mmm."]}, "run_times": {"this_property": ["Our DFT code, r²SCAN single point with density of states (2 atoms, 800 k-points, 4,860-point k-mesh for the density of states): 14 s on 4 vCPUs (AMD EPYC)."]}}